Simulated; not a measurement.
{"property": "core-level binding energies and their shifts (XPS)", "surface": "bare MgO(100)", "species": "What this step leaves on the surface.", "step": "Dissociative adsorption, on bare MgO(100): AlMe₃ monomer dissociates at its bond to Me", "equation": "AlMe₃ → AlMe₂* + Me*", "notation": "A star marks what is bound to the surface. Me is methyl. AlMe₃ arrives as a monomer. Such compounds can form dimers or chains, and the energies leave out what it takes to part those.", "molecules": ["AlMe₃, trimethylaluminium (TMA)"], "structure_from": "r²SCAN+rVV10 in our DFT code relaxed it, after a search with a learned potential. In that functional the step's energy is +0.07 eV, where a negative one is downhill. That doesn't show that the step occurs, and the product may have lower forms.", "series": ["Core levels after a step on several surfaces: AlMe₃ monomer dissociates at its bond to Me, changing the surface", "Core levels after a step on bare MgO(100): MMe₃ dissociates at its bond to Me, changing the central atom M"], "slab": "The slab was cut from the bulk crystal, with 3 planes, of which the lowest is held. Its back is bare and relaxed. Here its cell has 48 Mg, 48 O, Al, 3 C and 9 H in all, on 1.41 nm², which makes 0.71 of the added species per nm².", "definition": "A binding energy is the energy that takes one electron out of that atom's core shell, with the other electrons relaxed and the nuclei held, as in the main line of an X-ray photoelectron spectrum (XPS). It counts from the clean face's vacuum level, with the substrate's own lines held where they are on the clean face, as spectra are aligned in practice. A measured spectrum counts from the sample's Fermi level, and so lies several eV lower, so it's the distances between the lines here, the substrate's included, that compare with one. A shift is this line less the other, so that a positive one is a higher binding energy. Its initial-state part is the change in the depth of the shell's Kohn–Sham level without a hole, and its final-state part is the rest, which is negative where the hole is better screened. Satellites, multiplets and vibrations are left out.", "method": "Plane-wave PAW DFT in VASP 6.6.1, in r²SCAN, HSE06 and PBEsol, all on that one structure, with a cutoff of 450 eV, real-space projectors, Gaussian smearing of 0.05 eV, the Γ point, and the Coulomb kernel cut off across the vacuum. The PAW files are Mg_GW, O, Al_GW, C and H. Each energy is the difference of two self-consistent total energies, with and without the hole (ΔSCF). The hole is spherical and has no spin, and the rest of the core is frozen. The runs have no spin. The electron leaves the slab. Our own classical correction turns the thin slab, with a hole in every cell, into a thick solid with one hole. It treats the hole as a charge in a layered dielectric (after Komsa and Pasquarello, Phys. Rev. Lett. 110, 095505, 2013), whose permittivity is the slab's own answer to a field in r²SCAN. With a hole the bands' fillings are held, with few or no empty bands, so VASP's warnings of too few bands and of their order are expected. The energy is minimised until a step gains under 3 meV, or for at most 16 steps (twice, if those still gain over 30), in PBEsol from the ground state's orbitals, and then in each other functional from the last one's. That aims at the state which grows out of the ground state, though where the hole pulls an empty level down, electrons can drift into it. Charges are Bader's, from critic2, and count the hole's own. They're only a rough guide to a shift, since a hole makes its atom's basin swell, and the border between two atoms of one element moves easily. So a species' gain of Bader electrons overstates what the hole draws from the slab, most of all where its atom is bonded to the surface. A bond here is a distance within about 0.4 Å of the sum of two covalent radii. For H that is 0.3 Å, so a line's fragment may be named without an H that bridges to the surface.", "scale": "The calculation gives only differences, so each functional is made to match one measured line of each element, which no shift depends on: Al 2p3/2 at 72.7 eV from the Fermi level in aluminium (as given by Preobrajenski et al., 2021), with HSE06 made to match r²SCAN on AlCl3 gas instead; C 1s at 290.84 eV in CH4 gas (as given by Wang and Chong, 2025); Mg 2p3/2 at 49.5 eV from the Fermi level in magnesium (as given by the X-Ray Data Booklet), with HSE06 made to match r²SCAN on MgCp2 gas instead; O 1s at 539.9 eV in H2O gas (as given by Ozaki et al., 2016). ", "known_errors": "Our lab check was on OH, water and small molecules on oxides, half of them on TiO₂. r²SCAN missed 14 measured shifts between two lines of one element in one sample by 0.30 eV on average, or 11% of their mean size (HSE06 by 0.31 eV and PBEsol by 0.29 eV), and by 1.1 at most, and had the right sign in 14 of the 14 of 0.2 eV or more. It missed 4 distances between lines of unlike elements by 0.34 eV on average, or 0.16% (HSE06 by 0.26 eV and PBEsol by 0.53 eV), and by 0.5 at most. That met our own marks. It had no case like this one, with such a species on this sort of substrate, so these values' errors may be larger. The scale of Al and Mg is set in a metallic crystal, and carries over to other materials less well. On such scales r²SCAN's binding energies of gases were off from measurements by -0.1 to +0.1 eV for Sn, -1.2 to -0.3 eV for Ti, -1.1 to -0.3 eV for Cr, +0.3 to +0.4 eV for Fe and +0.2 to +0.9 eV for Co (at most 0.3%), and no other element was tested. A distance between such a line and another element's has that error too, and shifts between like compounds should be surer. On the molecules by which we chose the PAW files, r²SCAN's shifts differed on average from those of all-electron PySCF, whose whole core relaxes, by 0.15 eV for Al (6%; 6 molecules; 0.09 eV in the final-state part alone), 0.05 eV for C (1%; 10 molecules; 0.03 eV in the final-state part alone), 0.29 eV for Mg (12%; 4 molecules; 0.07 eV in the final-state part alone) and 0.03 eV for O (2%; 8 molecules; 0.05 eV in the final-state part alone). In tests on a few insulators and semiconductors, a line moved by 0.03 eV on average and 0.16 at most with the holes twice as far apart, at the same coverage (21 holes, in PBEsol); by 0.03 eV on average and 0.10 at most with a thicker slab (9 holes, in PBEsol); by 0.01 eV on average and 0.08 at most with a finer k-mesh (15 holes, in PBEsol); by 0.03 eV on average and 0.13 at most with a cutoff of 600 eV and exact projectors (9 holes, in r²SCAN). Between our thin slabs of one compound, the distance of the substrate's own lines from each other varies by up to about 0.4 eV (0.7 in SrTiO₃). No shift of a surface species from a free molecule was checked against measurements, and such a one also has the error of the face's vacuum level. The lines are for this coverage, and include the field of the species in the other cells. In three PBEsol tests outside metals, a quarter of the coverage moved a line by 0.14 to 0.37 eV, or 14 to 27% of the species' change to the vacuum level. A line also depends on its structure: bonds 0.02 Å shorter moved one molecule's Hf 4f by 0.22 eV.", "substrate": {"about": "Its own lines are of a hole on one atom near the clean slab's middle, which is only 2 Å under its outermost atoms, moved by their initial-state shifts to the mean of that element's atoms there.", "binding_energy_eV": {"Mg 2p3/2": {"r²SCAN": 53.14, "HSE06": 53.14, "PBEsol": 53.01}, "O 1s": {"r²SCAN": 533.87, "HSE06": 533.69, "PBEsol": 534.04}}, "electronic_permittivity_in_the_slab's_middle_in_r²SCAN": 3.1, "change_of_the_vacuum_level_from_the_clean_face's_in_r²SCAN_eV": 0.98}, "lines": [{"line": "Al 2p3/2", "atom": "Al1", "which_is": "Al in C2H6Al, bonded to 2 C, and to 2 O and 2 Mg of the surface", "atoms_like_it_with_itself": 1, "bond_lengths_ang": {"C": [1.96, 1.96], "surface O": [1.88, 1.92], "surface Mg": [2.49, 2.5]}, "height_over_the_clean_face's_outermost_heavy_atom_ang": 1.7, "binding_energy_eV": {"r²SCAN": 77.4, "HSE06": 77.29, "PBEsol": 77.34}, "shifts": [{"from": "free AlMe3's Al bonded to 3 C", "eV": {"r²SCAN": -1.94, "HSE06": -2.01, "PBEsol": -1.98}, "initial-state_part_in_r²SCAN_eV": -0.7, "final-state_part_in_r²SCAN_eV": -1.24}], "in_r²SCAN": {"bader_charge_without_and_with_the_hole_e": [2.33, 2.45], "species'_gain_of_bader_electrons_with_the_hole": 0.32, "correction_for_the_hole's_images_already_included_eV": 2.12}}, {"line": "C 1s", "atom": "C2", "which_is": "C in CH3, bonded to 3 H, and to Mg of the surface", "atoms_like_it_with_itself": 1, "bond_lengths_ang": {"H": [1.1, 1.1, 1.1], "surface Mg": [2.16]}, "height_over_the_clean_face's_outermost_heavy_atom_ang": 2.7, "binding_energy_eV": {"r²SCAN": 285.85, "HSE06": 285.84, "PBEsol": 286.06}, "shifts": [{"from": "free AlMe3's C bonded to 3 H and Al", "eV": {"r²SCAN": -3.61, "HSE06": -3.64, "PBEsol": -3.48}, "initial-state_part_in_r²SCAN_eV": -2.47, "final-state_part_in_r²SCAN_eV": -1.14}], "in_r²SCAN": {"bader_charge_without_and_with_the_hole_e": [-0.49, -1.23], "species'_gain_of_bader_electrons_with_the_hole": 0.15, "correction_for_the_hole's_images_already_included_eV": 2.26}}, {"line": "C 1s", "atom": "C3", "which_is": "C in C2H6Al, bonded to 3 H and Al", "atoms_like_it_with_itself": 2, "bond_lengths_ang": {"H": [1.09, 1.09, 1.1], "Al": [1.96]}, "height_over_the_clean_face's_outermost_heavy_atom_ang": 2.6, "binding_energy_eV": {"r²SCAN": 287.61, "HSE06": 287.59, "PBEsol": 287.72}, "shifts": [{"from": "free AlMe3's C bonded to 3 H and Al", "eV": {"r²SCAN": -1.85, "HSE06": -1.89, "PBEsol": -1.82}, "initial-state_part_in_r²SCAN_eV": -0.76, "final-state_part_in_r²SCAN_eV": -1.09}], "in_r²SCAN": {"bader_charge_without_and_with_the_hole_e": [-0.8, -1.4], "species'_gain_of_bader_electrons_with_the_hole": 0.13, "range_of_the_like_atoms'_initial-state_shifts_from_this_one_eV": [0.0, 0.2], "correction_for_the_hole's_images_already_included_eV": 2.22}}, {"line": "Mg 2p3/2", "atom": "Mg4", "which_is": "surface Mg bonded to 3 O, and to C of the species", "atoms_like_it_with_itself": 1, "bond_lengths_ang": {"O": [2.09, 2.18, 2.21], "species C": [2.16]}, "height_over_the_clean_face's_outermost_heavy_atom_ang": 0.5, "binding_energy_eV": {"r²SCAN": 53.0, "HSE06": 53.04, "PBEsol": 52.9}, "shifts": [{"from": "the substrate's own line", "eV": {"r²SCAN": -0.14, "HSE06": -0.1, "PBEsol": -0.1}, "initial-state_part_in_r²SCAN_eV": -0.31, "final-state_part_in_r²SCAN_eV": 0.17}], "in_r²SCAN": {"bader_charge_without_and_with_the_hole_e": [1.66, 2.15], "correction_for_the_hole's_images_already_included_eV": 2.03}}, {"line": "O 1s", "atom": "O5", "which_is": "surface O bonded to 3 Mg, and to Al of the species", "atoms_like_it_with_itself": 1, "bond_lengths_ang": {"Mg": [2.1, 2.18, 2.3], "species Al": [1.88]}, "height_over_the_clean_face's_outermost_heavy_atom_ang": 0.3, "binding_energy_eV": {"r²SCAN": 534.29, "HSE06": 534.13, "PBEsol": 534.41}, "shifts": [{"from": "the substrate's own line", "eV": {"r²SCAN": 0.42, "HSE06": 0.44, "PBEsol": 0.37}, "initial-state_part_in_r²SCAN_eV": 0.68, "final-state_part_in_r²SCAN_eV": -0.26}], "in_r²SCAN": {"bader_charge_without_and_with_the_hole_e": [-1.7, -0.98], "correction_for_the_hole's_images_already_included_eV": 2.01}}, {"line": "Mg 2p3/2", "atom": "Mg6", "which_is": "surface Mg bonded to 5 O, and to Al of the species", "atoms_like_it_with_itself": 2, "bond_lengths_ang": {"O": [1.99, 1.99, 2.01, 2.1, 2.24], "species Al": [2.5]}, "height_over_the_clean_face's_outermost_heavy_atom_ang": -0.1, "binding_energy_eV": {"r²SCAN": 53.59, "HSE06": 53.62, "PBEsol": 53.44}, "shifts": [{"from": "the substrate's own line", "eV": {"r²SCAN": 0.45, "HSE06": 0.47, "PBEsol": 0.43}, "initial-state_part_in_r²SCAN_eV": 0.43, "final-state_part_in_r²SCAN_eV": 0.02}], "in_r²SCAN": {"bader_charge_without_and_with_the_hole_e": [1.65, 2.24], "range_of_the_like_atoms'_initial-state_shifts_from_this_one_eV": [0.0, 0.07], "correction_for_the_hole's_images_already_included_eV": 1.94}}, {"line": "O 1s", "atom": "O7", "which_is": "surface O bonded to 4 Mg, and to Al of the species", "atoms_like_it_with_itself": 1, "bond_lengths_ang": {"Mg": [2.2, 2.23, 2.24, 2.3], "species Al": [1.92]}, "height_over_the_clean_face's_outermost_heavy_atom_ang": 0.3, "binding_energy_eV": {"r²SCAN": 534.46, "HSE06": 534.29, "PBEsol": 534.59}, "shifts": [{"from": "the substrate's own line", "eV": {"r²SCAN": 0.59, "HSE06": 0.6, "PBEsol": 0.55}, "initial-state_part_in_r²SCAN_eV": 0.85, "final-state_part_in_r²SCAN_eV": -0.26}], "in_r²SCAN": {"bader_charge_without_and_with_the_hole_e": [-1.7, -0.98], "correction_for_the_hole's_images_already_included_eV": 1.99}}], "agreement_of_the_functionals": {"shifts_whose_sign_they_agree_on": 7, "shifts_whose_sign_they_disagree_on": 0, "their_mean_span": "0.07 eV, or 6% of the shifts' mean size"}, "clean_face's_top_atoms'_binding_energies_in_r²SCAN_eV": ["O bonded to 5 Mg, 0.0 Å deep: 533.71", "Mg bonded to 5 O, 0.0 Å deep: 53.87"], "structure": {"about": "In Å, with z along the outward normal. The atoms with lines are numbered, and the rest of the species and the slab's nearest atoms follow.", "cell_ang": [[11.866, 0.0, 0.0], [0.0, 11.866, 0.0], [0.0, 0.0, 18.0]], "atoms": ["Al1 0.00 0.00 0.00", "C2 -3.25 -1.47 0.97", "C3 0.12 -1.73 0.92", "Mg4 -3.13 -1.59 -1.18", "O5 -1.29 0.05 -1.37", "Mg6 -0.07 1.71 -1.82", "O7 1.34 0.02 -1.38", "H -0.34 -1.55 1.89", "H 1.15 -2.05 1.10", "H -0.43 -2.58 0.51", "H -4.31 -1.38 1.27", "H -2.76 -0.61 1.44", "H -2.88 -2.35 1.52", "C 0.05 1.68 1.01", "H 0.25 2.62 0.49", "H -0.88 1.82 1.56", "H 0.85 1.59 1.76", "O -1.57 3.00 -1.75", "O 1.44 3.01 -1.76", "O -0.07 1.46 -3.81", "O -4.56 -3.02 -1.73", "Mg -0.10 -1.73 -1.79", "O -4.52 0.01 -1.71", "Mg 2.92 1.51 -1.70", "O -1.57 -3.05 -1.75", "Mg 2.92 -1.53 -1.70", "Mg -3.06 1.49 -1.68", "Mg -1.57 -0.04 -3.83", "Mg 1.40 -0.01 -3.86", "O -3.01 -1.48 -3.84", "Mg -0.08 4.49 -1.77", "Mg -1.58 2.98 -3.84", "Mg 1.43 2.98 -3.85", "Mg -5.99 -1.50 -1.72", "Mg -3.06 -4.47 -1.74", "O 1.43 -3.01 -1.76", "Mg -0.08 -4.50 -1.76", "O 4.35 -0.01 -1.69", "O -0.07 -1.47 -3.80", "O 2.87 1.46 -3.79", "O 2.87 -1.47 -3.79"]}, "run_times": ["the ground state of a slab in VASP, in PBEsol and then r²SCAN and then HSE06, with its answer to a field (109 atoms): 552 s on 16 vCPUs (AMD EPYC).", "a core hole of a slab in VASP, in PBEsol and then r²SCAN and then HSE06, 7 runs (109 atoms): 267 to 421 s each on 16 vCPUs (AMD EPYC, Intel Xeon)."]}